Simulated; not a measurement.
{"formula": "CrAsO4", "space_group": "Imma", "property": "band gap and magnetic moments under pressure", "method": {"name": "r²SCAN+U (U = 1 eV on Cr), from cells of slightly less and more volume with the shape and atoms relaxed, at 0 K", "program": "dft", "known_error": "In our tests of r²SCAN on nine mostly stiff crystals without moments, the gap's dE/d ln V was on average 1.0 eV from the measured one and its dE/dP 7 meV per GPa, though a soft crystal's error per GPa can be many times that, and those tests say nothing of a magnet's slopes."}, "notes": ["The remaining notes are on the crystal's structure and ground state.", "A real form can lie above another if it is made at high pressure or temperature. DFT can also misrank two forms, as r²SCAN puts rutile above anatase, and hcp Co above bcc.", "In our tests on oxides, the gap in r²SCAN with a U missed measured ones by 0.5 eV on average, and was about as often too wide as too narrow.", "r²SCAN+U can choose the wrong magnetic order, or give one to a crystal that really has none."], "caution": "Some of these results are doubtful; see the notes after them.", "values": {"gap_slope_with_pressure_meV_per_GPa": 24.3, "gap_slope_with_log_volume_eV": -2.49, "least_direct_gap_slope_with_log_volume_eV": null, "log_moment_slope_with_log_volume": 0.13, "hydrostatic_bulk_modulus_GPa": 102}, "structure": {"cell": {"a": 10.622, "b": 13.338, "c": 6.499}, "sites": [["Cr", "4a", 0, 0, 0], ["Cr", "8g", 0.25, 0.1357, 0.25], ["As", "4e", 0, 0.25, 0.061], ["As", "8g", 0.25, 0.5742, 0.25], ["O", "8h", 0, 0.144, 0.9248], ["O", "8i", 0.1287, 0.25, 0.2199], ["O", "16j", 0.1357, 0.0184, 0.2078], ["O", "16j", 0.2146, 0.1414, 0.5452]], "relaxed_in": "r²SCAN+U (U = 1 eV on Cr)", "starting_structure": "a calculated one from the Materials Project"}, "ground_state": {"method": "r²SCAN+U", "program": "dft", "energy_above_hull_meV_per_atom": 17, "band_gap_eV": 2.92, "magnetic_order": "ferrimagnetic", "kind_of_order_is_decided_in_this_method": false}, "notes_on_the_results": {"notes": ["With 2% less and more volume (steps of 0.02 in ln V), and the shape and atoms relaxed, in the same magnetic order, the pressure changes by +2.12 and −1.97 GPa, which is a bulk modulus of 102 GPa. Each 1% of volume changes a by 0.43%, b by 0.29% and c by 0.29%.", "The r²SCAN+U gap changes by +46 meV when squeezed and by −53 meV when stretched, so dE/d ln V is −2.49 eV and dE/dP is 24.3 meV per GPa.", "The least direct gap changes by +50 meV when squeezed and by −59 meV when stretched. Those make no single slope. The squeezed side alone gives a dE/d ln V of −2.52 eV and the stretched side −2.96, and neither counts as a result.", "The integral of the spin density's size, which is 0.52 μB per atom, changes by −0.26% when squeezed and by +0.26% when stretched, so d ln m/d ln V is 0.13. The net moment doesn't change.", "The remaining notes are on the crystal's structure and ground state.", "The crystal lies 17 meV per atom above another structure of this formula, one from our own calculations in space group Pbcn.", "The magnetic order is undecided, since the lowest states are too close to rank with confidence.", "The gap depends on the order: in r²SCAN+U and on the same k-points, another state, with opposed spins and no net moment, has a gap that is 0.16 eV narrower."]}, "run_times": {"this_property": ["r²SCAN+U relaxation in a fixed cell, 6 runs (36 atoms, 96 k-points, spin-polarised): from 70 s (2 steps) to 2.5 min (5 steps) on 16 vCPUs (AMD EPYC), summing to 11 min.", "r²SCAN+U single point with band energies, 3 runs (36 atoms, 96 k-points, bands at 46 k-points, spin-polarised): 68 to 96 s each on 16 vCPUs (AMD EPYC), summing to 4.3 min.", "Together these used 4.2 vCPU-hours."]}}